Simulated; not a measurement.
{"formula": "HgCdSnSe4", "space_group": "I-4", "property": "relaxed structure and formation energy", "method": {"name": "r²SCAN+rVV10", "program": "dft"}, "notes": ["A learned potential took the relaxation's first steps, and DFT finished it. No distortion of lower symmetry was looked for, except any that an order of spins or orbitals brings, so the crystal may be unstable against one.", "The values with spin–orbit coupling rest on a further run, with no atom moved. All the others leave it out.", "The hull is built from a list of measured and predicted phases of these elements, in the same method. Most of those were relaxed by a learned potential and then loosely by DFT, which in a few left the potential's cell as it was.", "Our list of phases has no other structure of this formula, so none was compared.", "Without spin–orbit coupling, a narrow gap in r²SCAN+rVV10 of a compound of Sb, Te, Hg or Tl can be too wide as well as too narrow.", "With spin–orbit coupling a gap in r²SCAN+rVV10 is usually too narrow, so it needn't be nearer the real one than the gap without."], "values": {"formation_energy_eV_per_atom": -0.456, "energy_above_hull_meV_per_atom": 14, "cohesive_energy_eV_per_atom": 2.79, "band_gap_eV": 0.81, "gap_is_direct": true, "least_direct_gap_eV": 0.81, "density_g_per_cm3": 6.29, "volume_Å3_per_atom": 28.18, "magnetic_order": "none", "formation_energy_with_spin_orbit_eV_per_atom": -0.458, "band_gap_with_spin_orbit_eV": 0.7, "least_direct_gap_with_spin_orbit_eV": 0.7, "dimensions_of_bonding": 3, "is_polar": false, "nearest_neighbours_Å": {"Sn–Se": 2.55, "Cd–Se": 2.66, "Hg–Se": 2.68}, "neighbours": {"Hg": "4 Se at 2.68 Å [HgSe₄ tetrahedron]", "Cd": "4 Se at 2.66 Å [CdSe₄ tetrahedron, angles 104 to 121°]", "Sn": "4 Se at 2.55 Å [SnSe₄ tetrahedron, angles 103 to 113°]", "Se": "1 Sn at 2.55 Å, 1 Cd at 2.66 Å and 1 Hg at 2.68 Å"}, "lowest_mixture_of_other_formulas": [{"formula": "SnSe2", "space_group": "P-3m1", "share_of_atoms": 0.429, "formation_energy_eV_per_atom": -0.443, "structure_is_from": "the Materials Project"}, {"formula": "CdSe", "space_group": "P6_3mc", "share_of_atoms": 0.286, "formation_energy_eV_per_atom": -0.726, "structure_is_from": "the Materials Project"}, {"formula": "HgSe", "space_group": "P3_221", "share_of_atoms": 0.286, "formation_energy_eV_per_atom": -0.254, "structure_is_from": "the Materials Project"}], "energy_above_that_mixture_meV_per_atom": 14}, "structure": {"cell": {"a": 5.83, "c": 11.61}, "sites": [["Hg", "2a", 0, 0, 0], ["Cd", "2c", 0, 0.5, 0.25], ["Sn", "2b", 0, 0, 0.5], ["Se", "8g", 0.2099, 0.2697, 0.637]], "relaxed_in": "r²SCAN+rVV10", "before_relaxation": {"source": "a calculated one from the Open Quantum Materials Database", "space_group": "I-4", "cell": {"a": 5.925, "c": 11.868}, "sites": [["Hg", "2a", 0, 0, 0], ["Cd", "2c", 0, 0.5, 0.25], ["Sn", "2b", 0, 0, 0.5], ["Se", "8g", 0.2117, 0.2693, 0.6357]]}}, "notes_on_the_results": {"notes": ["Through its 4 Se, Hg shares corners with 4 Cd and 4 Sn. Through its 4 Se, Cd shares corners with 4 Hg and 4 Sn. Through its 4 Se, Sn shares corners with 4 Hg and 4 Cd.", "The formation energy is relative to solid Hg, hcp Cd, grey Sn and trigonal Se.", "The HgSe in the mixture lies 24 meV per atom below its usual form, which is in space group F-43m (COD 9000047).", "No moments survive from a start with parallel spins.", "The band gap is direct, at Γ."], "on_the_method": {"known_error": "On compounds with a large volume per atom in our tests, it missed measured formation enthalpies by 0.06 eV per atom and volumes by 1.7% on average. Its competing phases and elements may have used any of our builds. Put on one zero, their energies agreed within 0.13 meV per atom in nine of ten, but about one magnetic run in fifty ended in another state."}}, "run_times": {"relaxation_and_ground_state": ["The learned potential PET-MAD, first guess at the structure, which DFT may not use (7 atoms): 7 s on 4 vCPUs (AMD EPYC).", "r²SCAN+rVV10 single point, 4 runs (7 atoms): from 8 s (75 k-points) to 23 s (256 k-points) on 4 vCPUs (Intel Xeon), summing to 63 s.", "r²SCAN+rVV10 relaxation (7 atoms, 5×5×5 k-mesh, 6 steps): 9 s on 16 vCPUs (Intel Xeon).", "r²SCAN+rVV10 single point with band energies (7 atoms, 128 k-points, bands at 97 k-points): 12 s on 16 vCPUs (Intel Xeon).", "r²SCAN+rVV10 single point with band energies (7 atoms, 128 k-points, bands at 3 k-points): 10 s on 4 vCPUs (Intel Xeon).", "r²SCAN+rVV10+SOC single point with band energies, 2 runs (7 atoms, 75 k-points): 11 s (bands at 9 k-points) and 18 s (with a search for the band edges over many further k-points) on 16 vCPUs (Intel Xeon).", "Together these used 19 vCPU-minutes."]}}